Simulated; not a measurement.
{"formula": "VSbO2", "space_group": "C2/m", "property": "Mössbauer parameters", "of": {"nucleus": "121Sb"}, "method": {"name": "r²SCAN", "program": "dft", "known_error": "In our tests its isomer shifts missed 16 measured ones by 0.5 mm/s on average, and its quadrupole couplings missed 83 measured ones of various elements, three of them Sb's, by 10% in the median."}, "notes": ["The parameters are for atoms at rest. Velocities are for the γ ray of 37.13 keV. They are calculated without the U, on the structure and in the magnetic order that r²SCAN+U gave. The coupling is eQVzz, for the ground level's tabulated quadrupole moment Q of −543 mb (Stone, IAEA, INDC(NDS)-0833, 2021).", "The hyperfine field rests on the calculated magnetic order, leaves out its orbital and dipolar parts, and isn't given as a value. At Sb in Pd₂MnSb it was 15% too large (Phys. Rev. C 13, OSTI 7362589).", "The isomer shift is against InSb, from the density at the nucleus by a straight line that is fitted to the measured shifts of 16 sites. In our tests that line put InSb itself at +0.47 mm/s, and not at zero. How well it ranks similar crystals hasn't been tested.", "Spin–orbit coupling is left out, which can move the gradients at and beside Sb. In our tests it moved some heavy elements' by next to nothing, and Bi's in Bi₂Se₃ by over half.", "The gradients are those of the magnetic state, whose order, uneven filling of the orbitals or slight distortion can give a site a gradient or an asymmetry that the structure's symmetry forbids.", "The remaining notes are on the crystal's structure and ground state.", "r²SCAN+U can choose the wrong magnetic order, or give one to a crystal that really has none.", "With a U, an order of the d orbitals can distort a crystal far more than it really does."], "caution": "The crystal's structure or ground state is in some doubt; see the notes after the results.", "values": {"sites": {"Sb": {"isomer_shift_mm_per_s": -5.3, "quadrupole_coupling_mm_per_s": -16.38, "Vzz_1e21_V_per_m2": 37.4, "asymmetry": 0.01, "Vzz_axis": "towards a neighbouring O", "contact_hyperfine_field_T": null}}}, "structure": {"cell": {"a": 5.568, "b": 3.063, "c": 6.753, "beta": 106.02}, "sites": [["V", "2a", 0, 0, 0], ["Sb", "2d", 0, 0.5, 0.5], ["O", "4i", 0.3868, 0, 0.1541]], "relaxed_in": "r²SCAN+U (U = 1 eV on V)", "starting_structure": "a calculated one from the Alexandria database"}, "ground_state": {"method": "r²SCAN+U", "program": "dft", "energy_above_hull_meV_per_atom": 183, "magnetic_order": "ferromagnetic", "kind_of_order_is_decided_in_this_method": false}, "notes_on_the_results": {"notes": ["At Sb the calculation gives a contact hyperfine field of −9.5 T, counted as positive along the crystal's net spin moment.", "By Löwdin's projections, Sb's valence shell holds 1.81 s and 2.58 p electrons, of which the p orbital along the axis of Vzz holds 0.56 electrons, and the two across it 1.01 each on average. These counts move charge from anions to cations, so they compare only between sites with like neighbours, and to about 0.03 electron. In our tests such counts followed large changes of a gradient, but not always those of about 10%. In a few test crystals an s electron was worth about −19 mm/s of shift, and a p electron +1.", "The remaining notes are on the crystal's structure and ground state.", "The crystal's relaxation began in space group R-3m with 4 atoms in the primitive cell, and didn't keep that symmetry.", "The magnetic order is undecided, since the lowest states are too close to rank with confidence.", "The electrons with a U may settle in several states, and this is the lowest that a search found in this cell.", "The crystal comes out as a metal with its U, which suits insulators: a U favours moments, and an order of charges or orbitals that would open a gap can be missed."]}, "run_times": {"this_property": ["r²SCAN single point (4 atoms, 180 k-points, spin-polarised): 12 s on 4 vCPUs (AMD EPYC).", "r²SCAN single point, 2 runs (4 atoms, 4,320 k-points, spin-polarised): 37 to 46 s each on 16 vCPUs (AMD EPYC).", "r²SCAN single point with electric field gradients, 2 runs (4 atoms, spin-polarised): 68 s (6,912 k-points) and 2.8 min (20,800 k-points) on 16 vCPUs (AMD EPYC).", "Together these used 86 vCPU-minutes."]}}